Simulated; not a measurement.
{"material": "amorphous Si₈₂Al₁₈ oxynitride with 23% N", "family": "silicate glasses and oxynitrides", "design": {"base": "Si", "second": "Al", "second_percent": 18, "third": null, "third_percent": 0, "fourth": null, "fourth_percent": 0, "nitrogen": 23}, "nominal_atomic_percent": {"Al": 6.63, "N": 14.52, "O": 48.62, "Si": 30.22}, "method": "The learned potential PET-MAD-S 1.6 cooled 6 melts of about 102 atoms (starting temperature 3900 to 4400 K) at 86 to 96 K/ps, with its pressure corrected to DFT's, to 45% of their starting temperature, and then to 300 K in a few ps. r²SCAN+rVV10 then relaxed each glass's atoms and volume at 0 K. Springs kept the hot anions from pairing. So fast a quench leaves more disorder than a real glass has, and the composition may really crystallise or unmix. VASP then calculated the cells in r²SCAN+rVV10 at one k-point, without spin. A cell counts as relaxed if no force is over 0.15 eV/Å. A learned potential proposes how the ions follow a strain or a field, and directions in which it slides are pinned. That can leave one cell's modulus a fifth too high. The moduli are Voigt's averages, an upper bound. Neighbours are counted within 1.32 times the cation's usual distance to its three nearest anions, and their means are over the cations. The mean bond length averages each kind of bond's median. The formation energy is from the elements' crystals and molecules, whose runs had their own cutoff and k-meshes, with no correction. The electrons' responses are plain r²SCAN's. The spectrum is of independent electrons on a finer mesh, with the empty bands raised by HSE06's shift. Tauc's line is fitted where α is 30,000 to 200,000 per cm, and no gap is given where it ends well below the cells' lowest transitions. The index is at 633 nm, from ε∞ in a finite field, with that spectrum's dispersion.", "check_against_measurements": {"summary": "Against measurements on dense films and bulk glasses of oxides and oxynitrides, this method's mean error, and its root-mean-square error in a change, were: density 1% low and 5% (45 cases); Young's modulus 18% low and 21% (29 cases); index 1% high and 3% (34 cases); dielectric constant κ 3% low and 37% (76 cases); Tauc gap 13% low and 23% (31 cases, and 1 with no value). Over amorphous materials of all sorts, they were 1% high and 2% for 50 bond lengths, and 1% high and 13% for 53 coordination numbers. No formation energy or thermal conductivity was compared.", "properties": {"density": {"bar": "met", "least_change_taken_as_resolved": "12%"}, "Young's modulus": {"bar": "missed, with an error in a change of 21% (23% among films), against a bar of 11% and 64% for predicting no change", "least_change_taken_as_resolved": "26%"}, "refractive index": {"bar": "missed, with an error in a change of 4.1% among films, against a bar of 3.5% and 19% for predicting no change", "least_change_taken_as_resolved": "7%"}, "dielectric constant κ": {"bar": "missed, with an error in a change of 37% (45% among films), against a bar of 15% and 90% for predicting no change", "least_change_taken_as_resolved": "57%"}, "Tauc gap": {"bar": "missed, with an error in a change of 23%, against a bar of 9% and 39% for predicting no change", "least_change_taken_as_resolved": "26%"}, "mean bond length": {"bar": "missed, with an error in a change of 2.7% among films, against a bar of 2% and 22% for predicting no change", "least_change_taken_as_resolved": "4%"}, "mean coordination number": {"bar": "missed, with an error in a change of 13% (15% among films), against a bar of 10% and 69% for predicting no change", "least_change_taken_as_resolved": "17%"}}}, "density_g_per_cm3": {"mean": 2.536, "standard_error": 0.06, "cells": 6}, "youngs_modulus_gpa": {"mean": 108.045, "standard_error": 7.719, "cells": 6}, "refractive_index": {"mean": 1.617, "standard_error": 0.018, "cells": 4}, "static_dielectric_constant": {"mean": 5.238, "standard_error": 0.304, "cells": 4}, "tauc_gap_ev": {"mean": 5.465, "standard_error": 0.186, "cells": 4}, "mean_coordination": {"mean": 3.991, "standard_error": 0.015, "cells": 6}, "mean_bond_length_angstrom": {"mean": 1.68, "standard_error": 0.003, "cells": 6}, "formation_energy_ev_per_atom": {"mean": -2.465, "standard_error": 0.01, "cells": 6}, "reuss_lower_bound_on_youngs_modulus_gpa": 96.916, "neighbours": {"Al": {"N": {"number": 1.171, "median_distance_angstrom": 1.859}, "O": {"number": 2.927, "median_distance_angstrom": 1.765}}, "N": {"Al": {"number": 0.539, "median_distance_angstrom": 1.859}, "Si": {"number": 2.461, "median_distance_angstrom": 1.725}}, "O": {"Al": {"number": 0.403, "median_distance_angstrom": 1.765}, "Si": {"number": 1.728, "median_distance_angstrom": 1.624}}, "Si": {"N": {"number": 1.184, "median_distance_angstrom": 1.725}, "O": {"number": 2.784, "median_distance_angstrom": 1.624}}}, "spectrum": {"note": "Near and below the gap it includes the defect states that so fast a quench leaves.", "photon_energy_ev": [4.5, 5.0, 5.5, 6.0, 6.5, 7.0, 7.5, 8.0, 8.5], "epsilon_2": [0.002, 0.009, 0.033, 0.076, 0.21, 0.304, 0.478, 0.723, 0.983]}, "notes_on_the_results": {"remarks": ["HSE06's highest filled and lowest empty levels at Γ, which may be a defect's, lie 4.74, 4.49, 4.49, 4.92 eV apart in the cells. It puts the six levels on each side of the gap 1.02 eV further apart, on average, than r²SCAN does.", "Tauc's line is fitted to the cells' mean r²SCAN spectrum of independent electrons, raised by that much, where α is 30,000 to 200,000 cm⁻¹. α first reaches 10,000 cm⁻¹ at 5.90 eV and 100,000 cm⁻¹ at 7.55 eV.", "The cells' own indices are 1.648, 1.615, 1.565, 1.639, and those cells' mean density is 2.508 g/cm³."]}, "run_times": ["melt and quench on the learned potential PET-MAD-S 1.6 (with VASP's single points, to correct its pressure), 6 runs (98 to 103 atoms): 5,255 to 7,282 s each on 4 vCPUs (AMD EPYC, Intel Xeon).", "r²SCAN+rVV10 relaxation in VASP, 6 runs (98 to 103 atoms): 267 to 547 s each on 16 vCPUs (AMD EPYC, Intel Xeon).", "r²SCAN response to a field in VASP, 4 runs (98 to 103 atoms): 703 to 1,832 s each on 16 vCPUs (AMD EPYC, Intel Xeon).", "r²SCAN response to a field in VASP (again, by damped steps, as the Born charges had missed their sum rule) (103 atoms): 1,991 s on 16 vCPUs (AMD EPYC).", "r²SCAN+rVV10 force constants in VASP, 4 runs (98 to 103 atoms): 446 to 771 s each on 16 vCPUs (AMD EPYC).", "r²SCAN+rVV10 elastic constants in VASP, 6 runs (98 to 103 atoms): 616 to 1,513 s each on 16 vCPUs (AMD EPYC, Intel Xeon).", "HSE06 levels in VASP, 4 runs (98 to 103 atoms): 114 to 153 s each on 16 vCPUs (AMD EPYC, Intel Xeon).", "r²SCAN optical spectrum in VASP, 4 runs (98 to 103 atoms): 319 to 822 s each on 16 vCPUs (AMD EPYC, Intel Xeon)."]}